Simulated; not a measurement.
{"series": "recombinative desorption, as the crystal changes (reaction: I* + H* → HI(g); face: (001)-2×1; cover of the other sites: none; site: the two atoms of one dimer)", "what_changes": "the crystal", "about": "These values are gathered from the members' own records, and the series may have further members that aren't given here. A pair of members is compared in the methods that have both. The methods disagree on it if two put it in opposite orders, each by more than any stated margin, and it's otherwise too close to tell if one is within that margin. Signs are counted likewise. A percentage is null where the mean size is within the margin. Agreement between methods doesn't show that they're right.", "quantities": [{"quantity": "the largest rise on the whole way from the reactants to the products, any desorption included, in eV", "methods_and_checks": ["Plane-wave PAW DFT on slabs in the DFT code, with no zero-point terms. A learned potential proposed the structures, r²SCAN+rVV10 converged them, and any other method is a single point on those. This sort of step missed our check against measurements. Against 6 measured barriers to the desorption of H₂ from Si, Ge and diamond, and of HCl and HBr from Ge, with zero-point terms added and the lowest of our mechanisms for each, r²SCAN+rVV10 was off by 0.33 eV on average (15% of their mean size), and too high in 4. On the same structures the error was 0.34 eV (15%) in HSE06-D3(BJ), 0.43 eV (19%) in rev-vdW-DF2, 0.49 eV (21%) in RPBE. Of 8 differences over 0.3 eV between those cases, r²SCAN+rVV10 had the right sign in 8, and was off by 0.63 eV (39%) on average. Most of the references rest on desorption peaks with an assumed prefactor, and are uncertain by about 15%. The largest misses, on diamond, are each for one mechanism. RPBE has no dispersion term, so can put a state that dispersion binds, as it does a large adsorbed molecule, far too high. The methods' agreement is therefore also counted without it."], "members": [{"member": "Ge, at the two atoms of one dimer (Ge–I and Ge–H)", "note": "No saddle was found. Its own record lists a doubt.", "r²SCAN+rVV10": 2.24, "HSE06-D3(BJ)": 2.28, "rev-vdW-DF2": 1.86, "RPBE": 1.51}, {"member": "Si, at the two atoms of one dimer (Si–I and Si–H)", "note": "No saddle was found.", "r²SCAN+rVV10": 3.04, "HSE06-D3(BJ)": 3.09, "rev-vdW-DF2": 2.77, "RPBE": 2.35}], "agreement": {"margin": 0.03, "all methods but RPBE": {"on_each_member's_sign": {"agree": 2, "disagree": 0}, "on_each_pair's_order": {"agree": 1, "disagree": 0}}, "all methods": {"on_each_member's_sign": {"agree": 2, "disagree": 0}, "on_each_pair's_order": {"agree": 1, "disagree": 0}}, "HSE06-D3(BJ) against r²SCAN+rVV10": {"on_each_member's_sign": {"agree": 2, "disagree": 0}, "on_each_pair's_order": {"agree": 1, "disagree": 0}, "mean_difference": 0.045, "mean_absolute_difference_as_percent_of_the_mean_size": 1.7, "mean_absolute_difference_in_changes_between_members_as_percent_of_their_mean_size": 1.3}, "rev-vdW-DF2 against r²SCAN+rVV10": {"on_each_member's_sign": {"agree": 2, "disagree": 0}, "on_each_pair's_order": {"agree": 1, "disagree": 0}, "mean_difference": -0.325, "mean_absolute_difference_as_percent_of_the_mean_size": 12.3, "mean_absolute_difference_in_changes_between_members_as_percent_of_their_mean_size": 13.8}, "RPBE against r²SCAN+rVV10": {"on_each_member's_sign": {"agree": 2, "disagree": 0}, "on_each_pair's_order": {"agree": 1, "disagree": 0}, "mean_difference": -0.71, "mean_absolute_difference_as_percent_of_the_mean_size": 26.9, "mean_absolute_difference_in_changes_between_members_as_percent_of_their_mean_size": 5.0}}}, {"quantity": "the reaction energy, in eV", "methods_and_checks": ["Plane-wave PAW DFT on slabs in the DFT code, with no zero-point terms. A learned potential proposed the structures, r²SCAN+rVV10 converged them, and any other method is a single point on those. This sort of step missed our check against measurements. Against 6 measured barriers to the desorption of H₂ from Si, Ge and diamond, and of HCl and HBr from Ge, with zero-point terms added and the lowest of our mechanisms for each, r²SCAN+rVV10 was off by 0.33 eV on average (15% of their mean size), and too high in 4. On the same structures the error was 0.34 eV (15%) in HSE06-D3(BJ), 0.43 eV (19%) in rev-vdW-DF2, 0.49 eV (21%) in RPBE. Of 8 differences over 0.3 eV between those cases, r²SCAN+rVV10 had the right sign in 8, and was off by 0.63 eV (39%) on average. Most of the references rest on desorption peaks with an assumed prefactor, and are uncertain by about 15%. The largest misses, on diamond, are each for one mechanism. RPBE has no dispersion term, so can put a state that dispersion binds, as it does a large adsorbed molecule, far too high. The methods' agreement is therefore also counted without it."], "members": [{"member": "Ge, at the two atoms of one dimer (Ge–I and Ge–H)", "note": "Its own record lists a doubt.", "r²SCAN+rVV10": 2.24, "HSE06-D3(BJ)": 2.28, "rev-vdW-DF2": 1.86, "RPBE": 1.51}, {"member": "Si, at the two atoms of one dimer (Si–I and Si–H)", "r²SCAN+rVV10": 3.04, "HSE06-D3(BJ)": 3.09, "rev-vdW-DF2": 2.77, "RPBE": 2.35}], "agreement": {"margin": 0.03, "all methods but RPBE": {"on_each_member's_sign": {"agree": 2, "disagree": 0}, "on_each_pair's_order": {"agree": 1, "disagree": 0}}, "all methods": {"on_each_member's_sign": {"agree": 2, "disagree": 0}, "on_each_pair's_order": {"agree": 1, "disagree": 0}}, "HSE06-D3(BJ) against r²SCAN+rVV10": {"on_each_member's_sign": {"agree": 2, "disagree": 0}, "on_each_pair's_order": {"agree": 1, "disagree": 0}, "mean_difference": 0.045, "mean_absolute_difference_as_percent_of_the_mean_size": 1.7, "mean_absolute_difference_in_changes_between_members_as_percent_of_their_mean_size": 1.3}, "rev-vdW-DF2 against r²SCAN+rVV10": {"on_each_member's_sign": {"agree": 2, "disagree": 0}, "on_each_pair's_order": {"agree": 1, "disagree": 0}, "mean_difference": -0.325, "mean_absolute_difference_as_percent_of_the_mean_size": 12.3, "mean_absolute_difference_in_changes_between_members_as_percent_of_their_mean_size": 13.8}, "RPBE against r²SCAN+rVV10": {"on_each_member's_sign": {"agree": 2, "disagree": 0}, "on_each_pair's_order": {"agree": 1, "disagree": 0}, "mean_difference": -0.71, "mean_absolute_difference_as_percent_of_the_mean_size": 26.9, "mean_absolute_difference_in_changes_between_members_as_percent_of_their_mean_size": 5.0}}}]}